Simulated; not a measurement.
{"formula": "Y4PTe2Se", "space_group": "P2/m", "property": "relaxed structure and formation energy", "method": {"name": "r²SCAN+rVV10", "program": "dft"}, "notes": ["A learned potential took the relaxation's first steps, and DFT finished it. No distortion of lower symmetry was looked for, except any that an order of spins or orbitals brings, so the crystal may be unstable against one.", "The values with spin–orbit coupling rest on a further run, with no atom moved. All the others leave it out.", "The hull is built from a list of measured and predicted phases of these elements, in the same method. Most of those were relaxed by a learned potential and then loosely by DFT, which in a few left the potential's cell as it was.", "In our tests the cohesive energies of 22 transition metals missed by 0.4 eV per atom on average, and a compound carries its elements' errors in proportion.", "The states at the Fermi level are averaged over about 0.1 eV.", "A label such as Y1 counts that element's sites, in the structure's order.", "Our list of phases has no other structure of this formula, so none was compared."], "values": {"formation_energy_eV_per_atom": -1.835, "energy_above_hull_meV_per_atom": 8, "cohesive_energy_eV_per_atom": 5.41, "band_gap_eV": 0.0, "states_at_fermi_level_per_eV_per_atom": 0.37, "unenhanced_sommerfeld_coefficient_mJ_per_K2_per_mol_of_atoms": 0.86, "density_g_per_cm3": 5.75, "volume_Å3_per_atom": 26.0, "magnetic_order": "none", "formation_energy_with_spin_orbit_eV_per_atom": -1.83, "band_gap_with_spin_orbit_eV": 0.0, "states_at_fermi_level_with_spin_orbit_per_eV_per_atom": 0.37, "dimensions_of_bonding": 3, "is_polar": false, "nearest_neighbours_Å": {"Y–P": 2.74, "Y–Se": 2.87, "Y–Te": 3.07}, "neighbours": {"Y1": "1 P at 2.74 Å, 2 Se at 2.87 Å and 3 Te (2 at 3.08 and 1 at 3.19 Å) [YPSe₂Te₃ octahedron, angles 83 to 95°]", "Y2": "2 P at 2.77 Å, 1 Se at 2.88 Å, 3 Te (1 at 3.07 and 2 at 3.17 Å) and 1 Y at 3.70 Å [YP₂SeTe₃ octahedron, angles 81 to 96°]", "P": "6 Y (2 at 2.74 and 4 at 2.77 Å)", "Te1": "6 Y (2 at 3.07 and 4 at 3.08 Å)", "Te2": "6 Y (4 at 3.17 and 2 at 3.19 Å)", "Se": "6 Y (4 at 2.87 and 2 at 2.88 Å)"}, "lowest_mixture_of_other_formulas": [{"formula": "Y2PTe", "space_group": "P6_3/mmc", "share_of_atoms": 0.5, "formation_energy_eV_per_atom": -1.838, "structure_is_by_analogy": true}, {"formula": "Y2TeSe", "space_group": "P6_3/mmc", "share_of_atoms": 0.5, "formation_energy_eV_per_atom": -1.85, "structure_is_by_analogy": true}], "energy_above_that_mixture_meV_per_atom": 8}, "structure": {"cell": {"a": 7.185, "b": 4.135, "c": 7.395, "beta": 108.77}, "sites": [["Y", "2m", 0.2483, 0, 0.7853], ["Y", "2n", 0.2253, 0.5, 0.2105], ["P", "1a", 0, 0, 0], ["Te", "1f", 0, 0.5, 0.5], ["Te", "1g", 0.5, 0, 0.5], ["Se", "1e", 0.5, 0.5, 0]], "relaxed_in": "r²SCAN+rVV10", "before_relaxation": {"source": "a calculated one from the Alexandria database", "space_group": "P2/m", "cell": {"a": 7.219, "b": 4.152, "c": 7.454, "beta": 108.69}, "sites": [["Y", "2m", 0.2487, 0, 0.7866], ["Y", "2n", 0.2243, 0.5, 0.2096], ["P", "1a", 0, 0, 0], ["Te", "1f", 0, 0.5, 0.5], ["Te", "1g", 0.5, 0, 0.5], ["Se", "1e", 0.5, 0.5, 0]]}}, "notes_on_the_results": {"notes": ["Through its 1 P, 3 Te and 2 Se, Y1 shares edges with 12 Y, and corners with 6 Y (Y–P/Se/Te–Y 180°). Through its 2 P, 3 Te and 1 Se, Y2 shares edges with 12 Y, and corners with 6 Y (Y–P/Se/Te–Y 180°).", "The formation energy is relative to hcp Y (ferromagnetic in r²SCAN+rVV10, unlike the real metal; the moments lower that metal by about 40 meV per Y atom), black P (measured enthalpies usually start from red P or else from white P, which lies higher), trigonal Te and trigonal Se.", "The relaxed crystal is itself among the listed phases, one from Alexandria.", "No lower state came from starting with parallel spins."], "on_the_method": {"known_error": "On compounds with a large volume per atom in our tests, it missed measured formation enthalpies by 0.06 eV per atom and volumes by 1.7% on average. Its competing phases and elements may have used any of our builds. Put on one zero, their energies agreed within 0.13 meV per atom in nine of ten, but about one magnetic run in fifty ended in another state."}}, "run_times": {"relaxation_and_ground_state": ["The learned potential PET-MAD, first guess at the structure, which DFT may not use (8 atoms): 11 s on 4 vCPUs (AMD EPYC).", "r²SCAN+rVV10 single point, 2 runs (8 atoms): 11 s (144 k-points, light settings) and 13 s (48 k-points, spin-polarised) on 4 vCPUs (AMD EPYC).", "r²SCAN+rVV10 single point, 3 runs (8 atoms): from 8 s (144 k-points, spin-polarised, light settings) to 10 s (420 k-points) on 16 vCPUs (AMD EPYC), summing to 28 s.", "r²SCAN+rVV10 relaxation (8 atoms, 200 k-points, 5 steps): 12 s on 16 vCPUs (AMD EPYC).", "r²SCAN+rVV10 single point with band energies (8 atoms, 240 k-points, bands at 324 k-points): 13 s on 16 vCPUs (AMD EPYC).", "r²SCAN+rVV10 single point with density of states (8 atoms, 96 k-points, 768-point k-mesh for the density of states): 10 s on 16 vCPUs (AMD EPYC).", "r²SCAN+rVV10+SOC single point with density of states (8 atoms, 96 k-points, 768-point k-mesh for the density of states): 35 s on 16 vCPUs (AMD EPYC).", "Together these used 28 vCPU-minutes."]}}